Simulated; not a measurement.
{"material": "amorphous SiO₂/largely crystalline HfO₂ with an oxide layer of 50% Sn and 50% Sr", "family": "dipole layers between amorphous silica and largely crystalline hafnia", "design": {"dopant": "Sr", "codopant": "Sn", "share": 50}, "added_cations_1e14_per_cm2": {"Sn": 3.63, "Sr": 3.63}, "method": "Learned potentials made this structure. NEP89 quenched the two films, and PET-MAD relaxed them, and then, with every mass set to 25 u, melted the middle of the stack at 5000 K, held it at 3200 K for 4.5 ps, cooled it to 1400 K in 9 ps and then to 100 K, and relaxed it. r²SCAN at 500 eV (PAW, Γ point, dipole correction) then relaxed it for up to 12 steps, towards 0.12 eV/Å. Atoms tagged 0 stayed where the potentials put them, and those tagged 2 moved as one body. The undoped stacks' and crystalline oxides' values were calculated beforehand in the DFT code, with the same PAW files. A threshold shift is the vacuum step of a blank, which is the same stack with a layer of HfO₂, less this stack's.", "check_against_measurements": "This method missed its check: for six elements, differences between mean shifts were 0.32 V off, where 0.25 was allowed and predicting no change gives 0.44. That supports a large change's direction, and not its size. The other quantities are unchecked. No measured shift was compared for Sn. Measured with Sr alone, in other stacks: the most negative of five caps of unknown dose (Kirsch et al., Applied Physics Letters, 2008), whose shifts were 0.25 to 0.6 V in size (Sivasubramani et al., VLSI Symposium 2007).", "limits": "There is no silicon channel, gate metal or fixed charge, and the layer was put at the interface by hand. The potentials have no explicit long-range electrostatics. PET-MAD's energies favour large dipoles more than r²SCAN's do, so it probably exaggerates differences between layers. The slab's free faces can set its gap. The melt's height is fixed by an assumed volume for each oxide, which the added thickness mostly repeats.", "note": "This is one small glass. Its step scatters from glass to glass by 0.6 to 1.2 V, depending on the layer, so only the mean of many is a prediction. A state's shares are as the DFT code divides it among the atoms, and another division would give other shares.", "zero_of_the_shifts": "The blank only adds HfO₂ to HfO₂, which should shift nothing, yet its vacuum step lies 0.26 ± 0.05 V from that of the stack with no layer, for an unknown cause. So the zero of these shifts is unsure by about that much, and those from the blank were mostly more negative than the measured ones.", "threshold_shift_of_all_cells_V": {"mean": -0.624, "standard_error": 0.077, "cells": 123, "mean_from_the_stack_with_no_layer": -0.378}, "r2SCAN": {"vacuum_step_hafnia_less_silica_eV": -0.038, "slab_gap_eV": 3.194, "highest_filled_state_shares": {"O": 0.94, "Si": 0.0, "Hf": 0.06, "Sn": 0.0, "Sr": 0.0}, "lowest_empty_state_shares": {"O": 0.6, "Si": 0.05, "Hf": 0.03, "Sn": 0.28, "Sr": 0.04}, "threshold_shift_V": -0.93, "largest_force_left_eV_per_angstrom": 0.1, "dopants": {"Sn": {"effective_coordination_number": 4.75, "oxygen_bond_angstrom": 2.02, "share_of_its_oxygens_on_Si": 0.47, "share_of_its_oxygens_on_Hf": 0.35}, "Sr": {"effective_coordination_number": 5.06, "oxygen_bond_angstrom": 2.522, "share_of_its_oxygens_on_Si": 0.58, "share_of_its_oxygens_on_Hf": 0.37}}, "Si_O_Si_bridges": 40, "oxygens_on_one_Si": 16, "O_O_bonds": 0}, "structure_from_the_learned_potentials": {"cell_angstrom": [10.5, 10.5, 30.0], "elements": "O O O Si O O Si O O Si Si Si O O Si Si O Si O Si O Si Si Si O O Si O Si O O O Si Si O O Si O O Si O O Si O O O O O O O O O O Si O Si Si O O Si O O O O O O O O Si O O O O Hf Hf O O O O O O O O Hf Hf O O Hf O O O Hf O O O O Hf Hf O O O O Hf O Hf O O O Hf O Hf Hf O O O O O Hf Hf Hf O O O Hf Hf O O Hf O Hf O O O Hf O Hf O O O O Hf O Hf O O Sn Sn Sr O O O Sr O Sr Sn O O Sn O Sr O O O O", "tags": "01101111001111000100001000001101110101111011110100001100111001111000101021211221222121121211111111222211122221221211122112212211122222112112221111111111111111111111", "positions_angstrom": [[9.99, 1.163, 5.69], [8.462, 2.299, 12.696], [6.892, 0.744, 11.394], [6.334, 0.602, 7.479], [10.007, 8.083, 9.644], [7.361, 8.219, 13.404], [8.486, 1.03, 11.736], [0.238, 5.295, 17.562], [8.33, 4.993, 8.182], [7.31, 4.896, 9.446], [0.084, 1.692, 9.611], [4.243, 8.442, 10.163], [7.728, 8.877, 10.599], [0.406, 2.958, 10.587], [10.016, 8.405, 8.07], [2.273, 7.023, 7.3], [2.165, 5.665, 6.402], [8.83, 8.629, 13.009], [5.89, 4.426, 8.766], [10.462, 2.546, 6.479], [2.137, 4.033, 8.471], [7.879, 7.685, 6.256], [4.43, 5.568, 11.402], [8.198, 4.75, 6.565], [9.816, 9.944, 7.569], [5.176, 10.099, 6.927], [4.969, 8.501, 7.149], [7.59, 0.715, 6.461], [8.746, 7.84, 16.992], [7.624, 6.442, 10.009], [8.616, 7.689, 7.694], [7.586, 8.807, 16.354], [10.001, 4.275, 10.982], [8.671, 7.576, 10.455], [2.608, 6.528, 8.825], [8.428, 4.102, 10.48], [9.007, 10.452, 6.244], [5.602, 2.677, 17.171], [3.118, 4.826, 10.694], [6.689, 10.022, 10.325], [9.036, 10.212, 12.517], [3.49, 7.952, 6.705], [3.998, 6.021, 14.436], [9.306, 7.437, 11.961], [9.194, 1.124, 10.274], [1.964, 9.69, 15.127], [8.546, 9.016, 5.493], [10.137, 4.489, 12.581], [6.987, 0.029, 8.844], [0.841, 7.789, 7.349], [8.214, 6.169, 5.722], [1.482, 3.083, 6.118], [5.212, 9.6, 10.84], [3.239, 8.785, 14.81], [6.249, 7.796, 6.411], [5.566, 3.624, 7.367], [2.002, 5.208, 9.572], [5.482, 6.587, 14.523], [1.259, 0.626, 9.887], [2.477, 4.132, 6.886], [10.492, 2.224, 8.061], [3.263, 0.794, 11.631], [2.786, 9.098, 10.144], [4.334, 7.132, 11.063], [3.889, 5.307, 12.95], [5.664, 2.043, 7.68], [4.088, 3.887, 6.739], [4.992, 8.235, 8.738], [2.097, 10.298, 11.043], [6.736, 4.058, 6.318], [0.499, 5.39, 10.197], [9.41, 3.754, 6.135], [3.54, 0.486, 22.494], [3.136, 0.436, 20.22], [2.128, 5.743, 22.978], [5.537, 4.23, 19.694], [2.099, 9.19, 20.861], [8.748, 2.245, 24.458], [8.75, 9.24, 24.459], [2.744, 5.68, 20.776], [1.012, 0.494, 22.693], [6.264, 3.995, 22.694], [0.69, 9.244, 24.505], [6.152, 8.507, 14.979], [10.044, 0.493, 24.086], [4.558, 1.906, 19.786], [9.911, 1.983, 20.157], [2.128, 9.243, 22.979], [8.148, 7.282, 18.466], [8.749, 5.745, 24.461], [9.691, 0.96, 15.116], [6.664, 5.822, 19.062], [2.028, 0.114, 18.63], [0.324, 4.598, 20.236], [7.959, 5.794, 20.741], [10.192, 8.506, 17.234], [3.616, 3.787, 20.399], [9.123, 4.647, 16.687], [8.792, 7.488, 22.501], [3.498, 9.241, 24.452], [8.792, 0.489, 22.502], [0.69, 2.244, 24.506], [0.99, 8.961, 18.765], [4.375, 8.757, 15.941], [3.715, 7.804, 20.34], [6.264, 0.496, 22.693], [3.539, 3.99, 22.495], [1.011, 3.993, 22.69], [4.792, 7.493, 24.08], [2.508, 7.517, 18.693], [7.38, 9.244, 22.986], [2.126, 2.244, 22.978], [9.867, 9.552, 19.809], [5.938, 2.244, 24.507], [3.034, 4.354, 18.462], [3.625, 4.785, 15.416], [2.349, 2.317, 20.89], [4.791, 0.492, 24.079], [10.044, 3.993, 24.084], [1.386, 5.729, 19.063], [7.621, 9.221, 20.913], [1.013, 7.493, 22.692], [6.265, 7.495, 22.695], [8.605, 0.52, 20.296], [4.792, 3.993, 24.079], [5.938, 5.743, 24.507], [0.22, 7.225, 19.814], [9.139, 3.753, 20.395], [4.883, 2.352, 13.217], [7.378, 2.244, 22.985], [3.497, 2.242, 24.449], [3.499, 5.745, 24.45], [0.692, 5.742, 24.505], [10.044, 7.492, 24.084], [8.796, 6.497, 16.017], [8.896, 7.72, 20.41], [3.541, 7.489, 22.494], [4.525, 9.554, 20.037], [7.421, 2.311, 20.853], [8.789, 3.992, 22.502], [7.379, 5.744, 22.987], [5.938, 9.246, 24.506], [6.308, 2.382, 19.07], [8.15, 3.392, 15.297], [0.096, 4.2, 15.303], [4.882, 0.441, 12.916], [4.508, 4.316, 17.121], [0.341, 6.358, 14.211], [6.195, 10.46, 14.352], [5.956, 5.618, 17.21], [7.53, 0.868, 18.611], [6.633, 3.992, 13.316], [8.134, 4.02, 18.529], [7.498, 1.008, 16.126], [9.828, 2.788, 14.159], [9.95, 8.622, 14.182], [5.401, 6.943, 19.902], [0.498, 10.394, 13.998], [5.852, 4.907, 11.207], [2.667, 3.025, 12.462], [4.049, 9.175, 13.428], [1.217, 9.681, 12.226], [2.797, 7.163, 14.542], [0.896, 1.79, 13.347]]}, "structure_after_r2SCAN": {"cell_angstrom": [10.5, 10.5, 30.0], "elements": "O O O Si O O Si O O Si Si Si O O Si Si O Si O Si O Si Si Si O O Si O Si O O O Si Si O O Si O O Si O O Si O O O O O O O O O O Si O Si Si O O Si O O O O O O O O Si O O O O Hf Hf O O O O O O O O Hf Hf O O Hf O O O Hf O O O O Hf Hf O O O O Hf O Hf O O O Hf O Hf Hf O O O O O Hf Hf Hf O O O Hf Hf O O Hf O Hf O O O Hf O Hf O O O O Hf O Hf O O Sn Sn Sr O O O Sr O Sr Sn O O Sn O Sr O O O O", "tags": "01101111001111000100001000001101110101111011110100001100111001111000101021211221222121121211111111222211122221221211122112212211122222112112221111111111111111111111", "positions_angstrom": [[9.99, 1.163, 5.69], [8.564, 2.291, 12.695], [6.959, 0.744, 11.4], [6.334, 0.602, 7.479], [10.04, 8.066, 9.634], [7.426, 8.256, 13.378], [8.558, 1.024, 11.738], [0.358, 5.512, 17.445], [8.33, 4.993, 8.182], [7.31, 4.896, 9.446], [0.132, 1.691, 9.608], [4.297, 8.442, 10.185], [7.793, 8.891, 10.575], [0.453, 2.947, 10.593], [10.016, 8.405, 8.07], [2.273, 7.023, 7.3], [2.165, 5.665, 6.402], [8.909, 8.623, 12.995], [5.89, 4.426, 8.766], [10.462, 2.546, 6.479], [2.137, 4.033, 8.471], [7.879, 7.685, 6.256], [4.553, 5.533, 11.331], [8.198, 4.75, 6.565], [9.816, 9.944, 7.569], [5.176, 10.099, 6.927], [4.969, 8.501, 7.149], [7.59, 0.715, 6.461], [8.878, 7.912, 16.968], [7.646, 6.462, 9.976], [8.616, 7.689, 7.694], [7.714, 8.886, 16.336], [10.058, 4.27, 11.005], [8.703, 7.567, 10.449], [2.608, 6.528, 8.825], [8.497, 4.128, 10.472], [9.007, 10.452, 6.244], [5.708, 2.815, 17.125], [3.22, 4.802, 10.654], [6.745, 10.026, 10.332], [9.106, 10.203, 12.503], [3.49, 7.952, 6.705], [4.146, 6.018, 14.351], [9.34, 7.417, 11.946], [9.245, 1.116, 10.263], [2.03, 9.623, 15.095], [8.546, 9.016, 5.493], [10.217, 4.476, 12.604], [6.987, 0.029, 8.844], [0.841, 7.789, 7.349], [8.214, 6.169, 5.722], [1.482, 3.083, 6.118], [5.278, 9.592, 10.855], [3.325, 8.769, 14.716], [6.249, 7.796, 6.411], [5.566, 3.624, 7.367], [2.053, 5.199, 9.585], [5.624, 6.588, 14.45], [1.321, 0.628, 9.84], [2.477, 4.132, 6.886], [10.492, 2.224, 8.061], [3.326, 0.836, 11.59], [2.843, 9.095, 10.178], [4.436, 7.103, 11.035], [4.08, 5.255, 12.888], [5.664, 2.043, 7.68], [4.088, 3.887, 6.739], [4.992, 8.235, 8.738], [2.158, 10.334, 11.029], [6.736, 4.058, 6.318], [0.57, 5.382, 10.236], [9.41, 3.754, 6.135], [3.647, 0.658, 22.454], [3.232, 0.605, 20.177], [2.234, 5.914, 22.939], [5.638, 4.387, 19.65], [2.175, 9.361, 20.802], [8.855, 2.416, 24.419], [8.857, 9.412, 24.42], [2.824, 5.844, 20.724], [1.119, 0.665, 22.654], [6.37, 4.166, 22.654], [0.797, 9.415, 24.466], [6.289, 8.493, 15.003], [10.151, 0.664, 24.046], [4.653, 2.065, 19.733], [10.009, 2.135, 20.158], [2.235, 9.414, 22.94], [8.27, 7.396, 18.438], [8.856, 5.916, 24.421], [9.746, 0.955, 15.099], [6.754, 5.984, 19.043], [2.136, 0.285, 18.569], [0.42, 4.742, 20.129], [8.05, 5.955, 20.706], [10.32, 8.588, 17.18], [3.718, 3.954, 20.369], [9.242, 4.718, 16.693], [8.898, 7.659, 22.462], [3.605, 9.412, 24.412], [8.899, 0.66, 22.463], [0.796, 2.415, 24.467], [1.11, 9.128, 18.73], [4.465, 8.727, 15.838], [3.806, 7.966, 20.304], [6.371, 0.667, 22.654], [3.645, 4.162, 22.456], [1.117, 4.164, 22.651], [4.898, 7.664, 24.041], [2.62, 7.681, 18.639], [7.487, 9.416, 22.947], [2.233, 2.416, 22.939], [9.944, 9.71, 19.716], [6.044, 2.415, 24.468], [3.137, 4.518, 18.413], [3.768, 4.795, 15.344], [2.455, 2.488, 20.846], [4.898, 0.664, 24.04], [10.151, 4.164, 24.045], [1.486, 5.903, 18.996], [7.734, 9.381, 20.873], [1.12, 7.664, 22.653], [6.372, 7.666, 22.656], [8.702, 0.669, 20.26], [4.898, 4.164, 24.04], [6.045, 5.914, 24.468], [0.334, 7.389, 19.783], [9.248, 3.903, 20.377], [4.988, 2.342, 13.19], [7.485, 2.416, 22.946], [3.603, 2.413, 24.41], [3.605, 5.916, 24.411], [0.798, 5.913, 24.466], [10.15, 7.664, 24.045], [8.868, 6.56, 15.995], [9.009, 7.88, 20.377], [3.647, 7.66, 22.455], [4.616, 9.712, 20.013], [7.509, 2.468, 20.811], [8.896, 4.163, 22.463], [7.486, 5.915, 22.948], [6.045, 9.417, 24.467], [6.413, 2.534, 19.046], [8.257, 3.458, 15.281], [0.218, 4.18, 15.333], [4.956, 0.438, 12.884], [4.616, 4.444, 17.09], [0.484, 6.367, 14.305], [6.223, 10.435, 14.356], [6.026, 5.783, 17.18], [7.631, 1.025, 18.567], [6.737, 3.995, 13.314], [8.243, 4.161, 18.501], [7.541, 1.072, 16.116], [9.926, 2.794, 14.178], [10.034, 8.608, 14.152], [5.497, 7.109, 19.862], [0.567, 10.396, 14.007], [5.989, 4.884, 11.116], [2.756, 3.037, 12.509], [4.038, 9.218, 13.313], [1.254, 9.74, 12.201], [2.93, 7.14, 14.414], [1.004, 1.794, 13.394]]}, "run_times": ["melt and quench of 2 cells with the learned potential PET-MAD, 64 runs (164 atoms): 2,154 to 6,388 s each on 4 vCPUs (AMD EPYC, Intel Xeon).", "r²SCAN relaxation, 127 runs (164 atoms): 113 to 1,072 s each on 16 vCPUs (AMD EPYC, Intel Xeon).", "HSE06 single point, 3 runs (164 atoms): 432 to 1,224 s each on 16 vCPUs (AMD EPYC, Intel Xeon)."]}